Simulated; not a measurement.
{"series": "Responses to fields and strains: AlN with 8 X on cation sites and 8 Ti on cation sites, in a cell of 48 formula units, as a film at +2% strain", "what_changes": "the element X", "about": "These values are gathered from the members' own records, and the series may have further members that aren't given here. A pair of members is compared in the methods that have both. The methods disagree on it if two put it in opposite orders, each by more than any stated margin, and it's otherwise too close to tell if one is within that margin. Signs are counted likewise. A percentage is null where the mean size is within the margin. Agreement between methods doesn't show that they're right.", "quantities": [{"quantity": "the wurtzite phase's static permittivity along c", "methods_and_checks": ["DFT, for one domain at 0 K, from structures that the learned potential PET-MAD proposed. Each functional has its own relaxations. Against measurements, the static permittivity of stress-free cells in r²SCAN+rVV10 had errors of −35 to +15% (9 values) in AlN and its alloys."], "members": [{"member": "Mg", "r²SCAN+rVV10": 12.84, "r²SCAN": 12.79, "PBEsol": 14.0, "LDA": 13.85}, {"member": "Ca", "r²SCAN+rVV10": 13.05, "r²SCAN": 13.2, "PBEsol": 14.12, "LDA": 13.78}, {"member": "Zn", "r²SCAN+rVV10": 13.41, "r²SCAN": 13.42, "PBEsol": 14.62, "LDA": 14.35}], "agreement": {"margin": 0.05, "all methods": {"on_each_member's_sign": {"agree": 3, "disagree": 0}, "on_each_pair's_order": {"agree": 2, "disagree": 1}}, "r²SCAN against r²SCAN+rVV10": {"on_each_member's_sign": {"agree": 3, "disagree": 0}, "on_each_pair's_order": {"agree": 3, "disagree": 0}, "mean_difference": 0.0367, "mean_absolute_difference_as_percent_of_the_mean_size": 0.5, "mean_absolute_difference_in_changes_between_members_as_percent_of_their_mean_size": 35.1}, "PBEsol against r²SCAN+rVV10": {"on_each_member's_sign": {"agree": 3, "disagree": 0}, "on_each_pair's_order": {"agree": 3, "disagree": 0}, "mean_difference": 1.15, "mean_absolute_difference_as_percent_of_the_mean_size": 8.8, "mean_absolute_difference_in_changes_between_members_as_percent_of_their_mean_size": 24.6}, "LDA against r²SCAN+rVV10": {"on_each_member's_sign": {"agree": 3, "disagree": 0}, "on_each_pair's_order": {"agree": 2, "disagree": 1}, "mean_difference": 0.893, "mean_absolute_difference_as_percent_of_the_mean_size": 6.8, "mean_absolute_difference_in_changes_between_members_as_percent_of_their_mean_size": 49.1}}}, {"quantity": "the wurtzite phase's e33, in C/m²", "methods_and_checks": ["DFT, for one domain at 0 K, from structures that the learned potential PET-MAD proposed. Each functional has its own relaxations. Against measurements, the constants e of stress-free cells in r²SCAN+rVV10 had errors of −13 to +24% (14 values) in AlN and its alloys."], "members": [{"member": "Mg", "r²SCAN+rVV10": 2.63, "r²SCAN": 2.51, "PBEsol": 2.78, "LDA": 2.99}, {"member": "Ca", "r²SCAN+rVV10": 1.94, "r²SCAN": 1.83, "PBEsol": 2.11, "LDA": 2.27}, {"member": "Zn", "r²SCAN+rVV10": 2.23, "r²SCAN": 2.13, "PBEsol": 2.38, "LDA": 2.54}], "agreement": {"margin": 0.015, "all methods": {"on_each_member's_sign": {"agree": 3, "disagree": 0}, "on_each_pair's_order": {"agree": 3, "disagree": 0}}, "r²SCAN against r²SCAN+rVV10": {"on_each_member's_sign": {"agree": 3, "disagree": 0}, "on_each_pair's_order": {"agree": 3, "disagree": 0}, "mean_difference": -0.11, "mean_absolute_difference_as_percent_of_the_mean_size": 4.9, "mean_absolute_difference_in_changes_between_members_as_percent_of_their_mean_size": 2.9}, "PBEsol against r²SCAN+rVV10": {"on_each_member's_sign": {"agree": 3, "disagree": 0}, "on_each_pair's_order": {"agree": 3, "disagree": 0}, "mean_difference": 0.157, "mean_absolute_difference_as_percent_of_the_mean_size": 6.9, "mean_absolute_difference_in_changes_between_members_as_percent_of_their_mean_size": 2.9}, "LDA against r²SCAN+rVV10": {"on_each_member's_sign": {"agree": 3, "disagree": 0}, "on_each_pair's_order": {"agree": 3, "disagree": 0}, "mean_difference": 0.333, "mean_absolute_difference_as_percent_of_the_mean_size": 14.7, "mean_absolute_difference_in_changes_between_members_as_percent_of_their_mean_size": 7.2}}}, {"quantity": "the wurtzite phase's d33 with its plane clamped, in pm/V", "methods_and_checks": ["DFT, for one domain at 0 K, from structures that the learned potential PET-MAD proposed. Each functional has its own relaxations. Against measurements, the constants d of stress-free cells in r²SCAN+rVV10 had errors of −22 to +28% (9 values) in AlN and its alloys."], "members": [{"member": "Mg", "r²SCAN+rVV10": 13.65, "r²SCAN": 12.74, "PBEsol": 16.53, "LDA": 17.87}, {"member": "Ca", "r²SCAN+rVV10": 9.43, "r²SCAN": 8.88, "PBEsol": 11.55, "LDA": 12.06}, {"member": "Zn", "r²SCAN+rVV10": 9.33, "r²SCAN": 8.8, "PBEsol": 11.03, "LDA": 11.45}], "agreement": {"margin": 0.05, "all methods": {"on_each_member's_sign": {"agree": 3, "disagree": 0}, "on_each_pair's_order": {"agree": 3, "disagree": 0}}, "r²SCAN against r²SCAN+rVV10": {"on_each_member's_sign": {"agree": 3, "disagree": 0}, "on_each_pair's_order": {"agree": 3, "disagree": 0}, "mean_difference": -0.663, "mean_absolute_difference_as_percent_of_the_mean_size": 6.1, "mean_absolute_difference_in_changes_between_members_as_percent_of_their_mean_size": 8.8}, "PBEsol against r²SCAN+rVV10": {"on_each_member's_sign": {"agree": 3, "disagree": 0}, "on_each_pair's_order": {"agree": 3, "disagree": 0}, "mean_difference": 2.23, "mean_absolute_difference_as_percent_of_the_mean_size": 20.7, "mean_absolute_difference_in_changes_between_members_as_percent_of_their_mean_size": 27.3}, "LDA against r²SCAN+rVV10": {"on_each_member's_sign": {"agree": 3, "disagree": 0}, "on_each_pair's_order": {"agree": 3, "disagree": 0}, "mean_difference": 2.99, "mean_absolute_difference_as_percent_of_the_mean_size": 27.7, "mean_absolute_difference_in_changes_between_members_as_percent_of_their_mean_size": 48.6}}}, {"quantity": "the wurtzite phase's thickness coupling kt², in %", "methods_and_checks": ["DFT, for one domain at 0 K, from structures that the learned potential PET-MAD proposed. Each functional has its own relaxations. Against measurements, the coupling of stress-free cells in r²SCAN+rVV10 had errors of −4 to +94% (7 values) in AlN and its alloys."], "members": [{"member": "Mg", "r²SCAN+rVV10": 24.0, "r²SCAN": 22.0, "PBEsol": 27.1, "LDA": 30.3}, {"member": "Ca", "r²SCAN+rVV10": 13.7, "r²SCAN": 12.2, "PBEsol": 16.3, "LDA": 18.3}, {"member": "Zn", "r²SCAN+rVV10": 14.9, "r²SCAN": 13.6, "PBEsol": 16.9, "LDA": 18.6}], "agreement": {"margin": 0.15, "all methods": {"on_each_member's_sign": {"agree": 3, "disagree": 0}, "on_each_pair's_order": {"agree": 3, "disagree": 0}}, "r²SCAN against r²SCAN+rVV10": {"on_each_member's_sign": {"agree": 3, "disagree": 0}, "on_each_pair's_order": {"agree": 3, "disagree": 0}, "mean_difference": -1.6, "mean_absolute_difference_as_percent_of_the_mean_size": 9.1, "mean_absolute_difference_in_changes_between_members_as_percent_of_their_mean_size": 6.8}, "PBEsol against r²SCAN+rVV10": {"on_each_member's_sign": {"agree": 3, "disagree": 0}, "on_each_pair's_order": {"agree": 3, "disagree": 0}, "mean_difference": 2.57, "mean_absolute_difference_as_percent_of_the_mean_size": 14.6, "mean_absolute_difference_in_changes_between_members_as_percent_of_their_mean_size": 10.7}, "LDA against r²SCAN+rVV10": {"on_each_member's_sign": {"agree": 3, "disagree": 0}, "on_each_pair's_order": {"agree": 3, "disagree": 0}, "mean_difference": 4.87, "mean_absolute_difference_as_percent_of_the_mean_size": 27.8, "mean_absolute_difference_in_changes_between_members_as_percent_of_their_mean_size": 25.2}}}, {"quantity": "the wurtzite phase's C33, in GPa", "methods_and_checks": ["DFT, for one domain at 0 K, from structures that the learned potential PET-MAD proposed. Each functional has its own relaxations. Against measurements, the stiffness of stress-free cells in r²SCAN+rVV10 had errors of −16 to +14% (19 values) in AlN and its alloys."], "members": [{"member": "Mg", "r²SCAN+rVV10": 192.0, "r²SCAN": 197.0, "PBEsol": 168.0, "LDA": 167.0}, {"member": "Ca", "r²SCAN+rVV10": 205.0, "r²SCAN": 206.0, "PBEsol": 183.0, "LDA": 188.0}, {"member": "Zn", "r²SCAN+rVV10": 239.0, "r²SCAN": 242.0, "PBEsol": 216.0, "LDA": 222.0}], "agreement": {"margin": 1.5, "all methods": {"on_each_member's_sign": {"agree": 3, "disagree": 0}, "on_each_pair's_order": {"agree": 3, "disagree": 0}}, "r²SCAN against r²SCAN+rVV10": {"on_each_member's_sign": {"agree": 3, "disagree": 0}, "on_each_pair's_order": {"agree": 3, "disagree": 0}, "mean_difference": 3.0, "mean_absolute_difference_as_percent_of_the_mean_size": 1.4, "mean_absolute_difference_in_changes_between_members_as_percent_of_their_mean_size": 8.5}, "PBEsol against r²SCAN+rVV10": {"on_each_member's_sign": {"agree": 3, "disagree": 0}, "on_each_pair's_order": {"agree": 3, "disagree": 0}, "mean_difference": -23.0, "mean_absolute_difference_as_percent_of_the_mean_size": 10.8, "mean_absolute_difference_in_changes_between_members_as_percent_of_their_mean_size": 4.3}, "LDA against r²SCAN+rVV10": {"on_each_member's_sign": {"agree": 3, "disagree": 0}, "on_each_pair's_order": {"agree": 3, "disagree": 0}, "mean_difference": -19.7, "mean_absolute_difference_as_percent_of_the_mean_size": 9.3, "mean_absolute_difference_in_changes_between_members_as_percent_of_their_mean_size": 17.0}}}]}